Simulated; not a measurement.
{"formula": "CsAu(NH3)", "space_group": "C2/c", "property": "Seebeck coefficient against doping and temperature", "of": {"carriers": "holes"}, "method": {"name": "Boltzmann equation at a constant relaxation time, on HSE06's bands with spin–orbit coupling, as our own script fitted them to its levels and r²SCAN's", "program": "The DFT code and BoltzTraP2 26.3.1", "known_error": "In our only tests with gaps over 1 eV in r²SCAN, on three oxides and TiCoSb, whose gaps reach 2.2 eV, it fell short of all 14 measured coefficients, typically by a third. Our checks add no k-points between the lines that a note describes, so a value can occasionally be off by several times what they show, above all where many bands cross near an edge, as in a supercell."}, "notes": ["Each mass is that of one parabolic band with as many holes and the same conductivity or Seebeck coefficient. Those are of the holes alone, and count the undoped crystal's own among them.", "While one sign of carrier conducts, the coefficient depends on how the relaxation time changes with energy, and not on its length. The second set of values has scattering in proportion to the density of states, which in doped crystals missed measurements by more, nearly always falling short, and sometimes had the wrong sign.", "The highest power factor is sought among the dopings of 10¹⁷ to 10²¹ per cm³ that give the coefficient the carriers' own sign, and leave the Fermi level within 0.5 eV of the gap.", "Doping only moves the Fermi level in the static crystal's bands, which is crude at 10²¹ per cm³. Phonon drag and polarons are left out, and whether the crystal can be so doped or so heated isn't calculated."], "caution": "Some of these results are doubtful; see the notes after them.", "structure": {"cell": {"a": 7.623, "b": 7.007, "c": 16.654, "beta": 103.5}, "sites": [["Cs", "8f", 0.0717, 0.1258, 0.3949], ["Au", "8f", 0.102, 0.3753, 0.951], ["N", "8f", 0.2222, 0.519, 0.2489], ["H", "8f", 0.1695, 0.4542, 0.7991], ["H", "8f", 0.2466, 0.376, 0.2493], ["H", "8f", 0.1207, 0.4554, 0.6975]], "relaxed_in": "r²SCAN", "starting_structure": "a measured one from the Crystallography Open Database"}, "values": {"net_doping_per_cm3": [1e+18, 1e+19, 1e+20, 1e+21], "seebeck_coefficient_microvolt_per_K": {"300 K": [506, 308, 116, 20], "600 K": [568, 370, 174, 39], "900 K": [558, 408, 213, 61]}, "seebeck_coefficient_with_scattering_by_density_of_states_microvolt_per_K": {"300 K": [494, 296, 105, -20], "600 K": [551, 352, 154, -10], "900 K": [552, 382, 183, 8]}, "seebeck_coefficient_by_axis_microvolt_per_K": {"best conducting": {"300 K": [507, 309, 117, 22], "600 K": [570, 372, 176, 39], "900 K": [576, 411, 215, 58]}, "second": {"300 K": [505, 307, 115, 5], "600 K": [565, 367, 170, 21], "900 K": [547, 402, 205, 46]}, "third": {"300 K": [null, null, null, 178], "600 K": [null, null, null, 203], "900 K": [null, null, null, 208]}}, "conductivity_over_relaxation_time_1e18_per_ohm_m_s": {"300 K": [0.049, 0.49, 4.7, 26], "600 K": [0.045, 0.45, 4.3, 26], "900 K": [0.043, 0.4, 3.8, 25]}, "conductivity_over_relaxation_time_by_axis_1e18_per_ohm_m_s": {"best conducting": {"300 K": [0.088, 0.88, 8.4, 51], "600 K": [0.081, 0.8, 7.7, 49], "900 K": [0.077, 0.73, 7.0, 46]}, "second": {"300 K": [0.059, 0.59, 5.6, 26], "600 K": [0.053, 0.53, 5.0, 25], "900 K": [0.05, 0.47, 4.4, 24]}, "third": {"300 K": [null, null, null, 1.8], "600 K": [null, null, null, 2.7], "900 K": [null, null, null, 3.5]}}, "undoped_seebeck_coefficient_microvolt_per_K": {"600 K": -19, "900 K": -26}, "undoped_seebeck_coefficient_with_scattering_by_density_of_states_microvolt_per_K": {"600 K": 228, "900 K": 183}, "undoped_seebeck_coefficient_by_axis_microvolt_per_K": {"best conducting": {"600 K": 228, "900 K": 135}, "second": {"600 K": -41, "900 K": -70}, "third": {"600 K": -1040, "900 K": -703}}, "undoped_conductivity_over_relaxation_time_1e18_per_ohm_m_s": {"600 K": 0.00027, "900 K": 0.014}, "undoped_conductivity_over_relaxation_time_by_axis_1e18_per_ohm_m_s": {"best conducting": {"600 K": 0.0004, "900 K": 0.022}, "second": {"600 K": 0.00033, "900 K": 0.018}, "third": {"600 K": 9e-05, "900 K": 0.004}}, "undoped_carriers_of_each_sign_per_cm3": {"600 K": 3100000000000000.0, "900 K": 1.8e+17}, "fermi_level_below_the_valence_band_top_eV": {"300 K": [-0.1, -0.03, 0.05, 0.35], "600 K": [-0.24, -0.11, 0.03, 0.34], "900 K": [-0.39, -0.21, -0.02, 0.32]}, "conductivity_mass_in_electron_masses": {"300 K": [0.57, 0.57, 0.6, 1.1], "600 K": [0.63, 0.63, 0.66, 1.1], "900 K": [0.7, 0.71, 0.74, 1.1]}, "seebeck_mass_in_electron_masses": {"300 K": [1.1, 1.1, 0.93, 0.65], "600 K": [0.89, 0.88, 0.82, 0.65], "900 K": [0.81, 0.8, 0.77, 0.69]}, "highest_power_factor_over_relaxation_time_1e10_W_per_m_K2_s": {"300 K": 7.1, "600 K": 13, "900 K": 18}, "doping_at_that_power_factor_per_cm3": {"300 K": 5e+19, "600 K": 1e+20, "900 K": 2e+20}, "seebeck_coefficient_at_that_power_factor_microvolt_per_K": {"300 K": 171, "600 K": 174, "900 K": 175}, "gap_of_these_bands_eV": 1.08}, "ground_state": {"method": "r²SCAN", "program": "dft", "energy_above_hull_meV_per_atom": 12, "magnetic_order": "none"}, "notes_on_the_results": {"notes": ["The bands are r²SCAN's, corrected by a fit to HSE06's own levels at 36 k-points. Near the edges the fit misses a point that is left out of it by about 2 meV, on average.", "The bands have a gap of 1.08 eV, against a gap of 1.06 eV in r²SCAN with spin–orbit coupling.", "The sums count the calculated bands' states within 1.2 eV of the band edges, with BoltzTraP2's limit on the Fermi function's argument (fd._FD_XMAX) set to 60. For the second set, our script finds the mean squared velocity at each energy in bins of 0.005 meV, on up to eight randomly shifted k-meshes.", "BoltzTraP2 interpolated the bands from 1,198 k-points that symmetry leaves distinct, and misses further points near the edges by about 1 meV. The crystal's lattice planes lie up to 16.2 Å apart, so each k-point near a band edge was put on a line of 16 across the zone, at right angles to those planes. As a check, the sums were repeated with lines of half as many, and with a Fourier series that is smoother from one line to the next, each time with other random shifts. That changes the given tables of Seebeck coefficients and conductivities by 3% or less, with a coefficient's size taken as at least 86 μV/K and at most 500. Any that it changes by over 5%, or doesn't give, is null, as is an axis's coefficient wherever its conductivity is. So is any mass or power factor that rests on one, or itself changes by over 10%, or whose best doping isn't settled. The values along an axis are null wherever it conducts under 2% as well as the best, since the fit's errors of a few meV can exceed the bands' own dispersion along it.", "The undoped crystal's own electrons and holes change the coefficient by 10 μV/K or more up to 10¹⁸ per cm³ at 900 K, and the second set's often at heavier doping and lower temperature too. Those values hang on the gap, and on giving electrons and holes the same relaxation time.", "The undoped values hang on the gap, and the coefficient above all on the assumption that electrons and holes have the same relaxation time. At 600 and 900 K the two sets disagree even in its sign, so the bands alone don't settle it. At 600 K they hold only for a perfect crystal, since a real one's defects can outnumber so few carriers. At 300 K so few carriers cross the gap that they aren't given.", "The values without an axis are for grains of all orientations side by side. In so low a symmetry the axes are the conductivity's principal ones, which are found anew at each doping and temperature. It can conduct under 5% as well along the third as it does at best, so the coefficient there is of little use, and a few carriers of the other sign can set it.", "The remaining notes are on the crystal's structure and ground state.", "At its size, the gap in r²SCAN is typically 20 to 40% too narrow, by our tests, and can be under half the real one."]}, "run_times": {"this_property": ["r²SCAN+SOC single point with band energies, 8 runs (24 atoms, 24 k-points): from 14 s (bands at 6 k-points) to 67 s (bands at 87 k-points) on 16 vCPUs (AMD EPYC), summing to 5.9 min.", "Gaussian-process model of a hybrid's correction to the bands, 3 runs: 1 to 2 s each on 4 vCPUs (Intel Xeon), summing to 4 s.", "HSE06+SOC single point with band energies, 3 runs (24 atoms, 15 k-points, light settings): from 73 s (bands at 9 k-points) to 80 s (bands at 12 k-points) on 32 vCPUs (AMD EPYC), summing to 3.9 min.", "r²SCAN+SOC single point with band energies, 8 runs (24 atoms, 24 k-points): from 54 s to 3.2 min (both of those: bands at 100 k-points) on 16 vCPUs (Intel Xeon), summing to 17 min.", "BoltzTraP2, band interpolation and Boltzmann transport, 3 runs (24 atoms, 6 bands): from 6 s (606 irreducible k-points) to 31 s (1,198 irreducible k-points) on 4 vCPUs (AMD EPYC), summing to 62 s.", "Together these used 8.4 vCPU-hours."]}}